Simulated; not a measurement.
{"formula": "Sc2CoAgSn2", "space_group": "P3m1", "property": "plasma frequency and Fermi velocity", "method": {"name": "r²SCAN", "program": "The DFT code and BoltzTraP2 26.3.1", "known_error": "In our tests on 28 metals, its plasma frequencies missed the measured ones by 13% in the median and were mostly too high, most of all in the magnets Fe and FeSn, at 1.7 and 2.6 times the measured."}, "notes": ["BoltzTraP2 interpolated the bands from 257 irreducible k-points. The sums over the Fermi surface are at 300 K, without spin–orbit coupling, averaged over magnetic domains. The plasma frequency is Drude's, unscreened. All electrons are taken to have one mean free path λ, which isn't calculated. Correlations that make electrons heavier are left out.", "These are the figures of the magnetic order that is given, and can change much with that order.", "The remaining notes are on the crystal's structure and ground state.", "r²SCAN puts the magnetic metals Cr, Fe and Co too low in energy beside many of their compounds, so one that has been made can seem unstable, most of all where that element is among its competing phases.", "r²SCAN can give a metal moments that are too large, or that the real one lacks, and can choose the wrong order."], "caution": "The crystal's structure or ground state is in some doubt; see the notes after the results.", "structure": {"cell": {"a": 4.489, "c": 6.897}, "sites": [["Sc", "1a", 0, 0, 0], ["Sc", "1a", 0, 0, 0.4762], ["Co", "1b", "1/3", "2/3", 0.1785], ["Ag", "1c", "2/3", "1/3", 0.6627], ["Sn", "1b", "1/3", "2/3", 0.7797], ["Sn", "1c", "2/3", "1/3", 0.2489]], "relaxed_in": "r²SCAN", "starting_structure": "a calculated one, made by putting other elements into a structure from the Materials Project or the Crystallography Open Database and relaxing it with the learned potential PET-OMat"}, "values": {"plasma_frequency_eV": 2.1, "rms_fermi_velocity_1e5_m_per_s": 2.57, "resistivity_times_mean_free_path_1e-16_ohm_m2": 31.0, "lowest_plasma_frequency_eV": 1.59, "highest_plasma_frequency_eV": 2.32, "resistivity_times_mean_free_path_along_best_axis_1e-16_ohm_m2": 25.9, "resistivity_times_mean_free_path_along_worst_axis_1e-16_ohm_m2": 51.0}, "ground_state": {"method": "r²SCAN", "program": "dft", "energy_above_hull_meV_per_atom": 39, "magnetic_order": "antiferromagnetic"}, "notes_on_the_results": {"notes": ["The plasma frequency is 2.32 eV in the ab plane and 1.59 along c, with a root mean square of 2.10. On their own k-mesh, these sums have 0.52 states per eV and atom at the Fermi level.", "The resistivity times λ is 25.9 × 10⁻¹⁶ Ω m² in the ab plane and 51.0 along c, with a harmonic mean of 31.0.", "The remaining notes are on the crystal's structure and ground state.", "In its magnetic order, a distortion shifts atoms by up to 0.02 Å, which is averaged out in the structure that is given."]}, "run_times": {"this_property": ["r²SCAN single point with band energies, 3 runs (12 atoms, 576 k-points, spin-polarised): from 66 s (bands at 85 k-points) to 1.8 min (bands at 320 k-points) on 16 vCPUs (AMD EPYC), summing to 4.2 min.", "BoltzTraP2, band interpolation and Boltzmann transport, 2 runs (12 atoms, 12 bands): 4 s (257 irreducible k-points) and 5 s (85 irreducible k-points) on 4 vCPUs (AMD EPYC).", "Together these used 69 vCPU-minutes."]}}